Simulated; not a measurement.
{"formula": "LaNi2", "space_group": "Fd-3m", "property": "Raman spectrum", "method": {"name": "harmonic modes at Γ, from force constants by perturbation theory in r²SCAN", "program": "The DFT code, with our own scripts for the modes and their symmetries", "known_error": "In our tests on 8 metals, half of 23 measured Raman lines were met within 2.1%, but three were 13 to 15% off."}, "notes": ["The lines' areas aren't calculated.", "The k-points can move a metal's low modes far: in our tests a denser mesh raised one by half in one metal, and made a large imaginary one real in another."], "caution": "Some of these results are doubtful; see the notes after them.", "structure": {"origin_choice": 2, "cell": {"a": 7.311}, "sites": [["La", "8a", 0.125, 0.125, 0.125], ["Ni", "16d", 0.5, 0.5, 0.5]], "relaxed_in": "r²SCAN", "starting_structure": "a calculated one from the Materials Project"}, "values": {"lines_allowed_by_symmetry": 1, "strongest_line_cm-1": 129, "strongest_line_percent_of_area": null, "strongest_line_efficiency_1e-9_per_cm_per_sr": null, "total_efficiency_1e-9_per_cm_per_sr": null, "lines": [{"frequency_cm-1": 129, "symmetry": "T2g", "kinetic_energy_and_motion": "La 100%"}], "optical_modes_by_where_symmetry_allows_them": {"Raman": "T2g", "infrared": "2T1u", "neither Raman nor infrared": "A2u + Eu + T2u"}}, "ground_state": {"method": "r²SCAN", "program": "dft", "energy_above_hull_meV_per_atom": 25, "magnetic_order": "none"}, "notes_on_the_results": {"notes": ["In r²SCAN the crystal has no gap, so any laser would be in resonance.", "A separate calculation of its harmonic spectrum, by frozen waves, found no imaginary mode at its own wavevectors."]}, "run_times": {"this_property": ["r²SCAN DFPT Γ-point phonons with their ground state (6 atoms, 1,024 k-points): 3.5 min on 16 vCPUs (AMD EPYC)."]}}